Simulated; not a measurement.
{"formula": "Ti2InC", "space_group": "P6_3/mmc", "property": "relaxed structure and ground state", "method": {"name": "vdW-DF-cx", "program": "VASP 6.6.1", "in_general": "The crystal is relaxed with density functional theory in VASP, a plane-wave PAW code, using vdW-DF-cx, a nonlocal van der Waals functional, with spin. DFT starts from a learned potential's guess (PET-MAD or PET-OMat) where that lies near the starting structure, and from the starting structure too where the guess goes far. A few collinear magnetic orders are tried wherever a moment survives, and the relaxation keeps the starting symmetry unless such an order lowers it. All this is at 0 K, for perfectly ordered crystals, without zero-point energy, spin–orbit coupling or a Hubbard U. VASP gives the energies, forces and stresses, and our own optimiser moves the atoms and the cell, with the stress corrected for the finite cutoff."}, "structure": {"cell": {"a": 3.115, "c": 14.027}, "sites": [["Ti", "4f", "1/3", "2/3", 0.579], ["In", "2c", "1/3", "2/3", 0.25], ["C", "2a", 0, 0, 0]], "relaxed_in": "vdW-DF-cx", "starting_structure": "a calculated one from the Materials Project", "before_relaxation": {"space_group": "P6_3/mmc", "cell": {"a": 3.136, "c": 14.131}, "sites": [["Ti", "4f", "1/3", "2/3", 0.5788], ["In", "2c", "1/3", "2/3", 0.25], ["C", "2a", 0, 0, 0]]}}, "values": {"volume_Å3_per_atom": 14.73, "density_g_per_cm3": 6.27, "formation_energy_eV_per_atom": -0.765, "band_gap_eV": 0.0, "magnetic_order": "none"}, "notes_on_the_results": {"notes": ["Relaxed Ti₂InC: space group P6_3/mmc, 8 atoms in the primitive cell, 14.73 Å³ per atom, 6.27 g/cm³", "Neighbours: Ti has 3 C at 2.11 Å, 9 Ti (3 at 2.85 and 6 at 3.11 Å) and 3 In at 3.00 Å. In has 6 Ti at 3.00 Å and 6 In at 3.11 Å [anticuboctahedron]. C has 6 Ti at 2.11 Å [CTi₆ octahedron, angles 85 to 95°].", "Formation energy: −0.765 eV per atom, from ω-Ti (space group P6/mmm; vdW-DF-cx puts this form 14 meV per atom lower than hcp Ti), tetragonal In (space group I4/mmm) and graphite (space group P6_3/mmc).", "Magnetism: no moments. No lower state came from starting with parallel spins.", "Band gap (vdW-DF-cx): none, so it is a metal. Its electrons could fill whole bands, but these overlap the next by at least 1.68 eV. The density of states at the Fermi level, averaged over about 0.1 eV, is 0.29 per eV per atom."]}, "run_times": {"this_calculation": ["VASP, vdW-DF-cx single point, 4 runs (8 atoms): from 50 s (72 k-points, spin-polarised, light settings) to 1.9 min (507 k-points) on 16 vCPUs (Intel Xeon), summing to 5.1 min.", "The learned potential PET-OMat, finite-difference Hessian to precondition DFT's relaxation (8 atoms): 10 s on 4 vCPUs (AMD EPYC).", "VASP, vdW-DF-cx relaxation (8 atoms, 300 k-points, 3 steps): 3.1 min on 16 vCPUs (Intel Xeon).", "VASP, vdW-DF-cx single point with band energies (8 atoms, 507 k-points, bands at 114 k-points): 3.2 min on 16 vCPUs (AMD EPYC).", "Together these used 3.0 vCPU-hours."]}}